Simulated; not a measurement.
{"formula": "K2Bi(CO3)(PO4)", "space_group": "P2_1/m", "property": "Bader charges", "method": {"name": "r²SCAN, with Bader's analysis of the density", "program": "our DFT code", "known_error": "In our tests on over 100 crystals, our DFT code's and VASP's mean charges of an element differed by 0.01 e in the median, and by about 0.3 e at most, in perchlorates, where our DFT code's match a calculation with all the electrons."}, "notes": ["Sites are numbered by element in the order of the structure's list, and are given only where an element's atoms differ by 0.05 e or more.", "A Bader charge is not an oxidation state: in a salt it's usually smaller, and in an alloy it also counts how the atoms share the space.", "Our own script averages the atoms' charges, and gives any maximum of the density on a bond between two like atoms of a non-metal or metalloid to those atoms.", "The values leave out spin–orbit coupling.", "The remaining notes are on the crystal's structure and ground state.", "With spin–orbit coupling a gap in r²SCAN is usually too narrow, so it needn't be nearer the real one than the gap without."], "structure": {"cell": {"a": 5.898, "b": 7.091, "c": 9.833, "beta": 91.49}, "sites": [["K", "4f", 0.2617, 0.0151, 0.2164], ["Bi", "2e", 0.1862, 0.25, 0.6062], ["C", "2e", 0.2527, 0.25, 0.8835], ["P", "2e", 0.7413, 0.25, 0.4161], ["O", "2e", 0.0546, 0.25, 0.8181], ["O", "2e", 0.2702, 0.25, 0.0094], ["O", "2e", 0.4849, 0.25, 0.3942], ["O", "2e", 0.4258, 0.25, 0.8033], ["O", "2e", 0.8007, 0.25, 0.5729], ["O", "4f", 0.144, 0.5745, 0.6467]], "relaxed_in": "r²SCAN", "starting_structure": "a calculated one from the Materials Project"}, "values": {"mean_charges_e": {"K": 0.89, "Bi": 2.03, "C": 2.35, "P": 3.85, "O": -1.43}, "charges_of_unlike_sites_e": {"O1": -1.25, "O2": -1.33, "O3": -1.58, "O4": -1.28, "O5": -1.51, "O6": -1.53}, "mean_basin_volumes_Å3": {"K": 19.7, "Bi": 19.9, "C": 3.5, "P": 2.9, "O": 17.0}}, "ground_state": {"method": "r²SCAN", "program": "our DFT code", "energy_above_hull_meV_per_atom": 10, "magnetic_order": "none"}, "notes_on_the_results": {"notes": ["The basins leave out 10% of the cell, where the density is under 0.001 electrons per bohr³.", "The remaining notes are on the crystal's structure and ground state.", "Without spin–orbit coupling, a wide gap in r²SCAN of an oxide of Bi is typically within about 10% of the measured edge of absorption."]}, "run_times": {"this_property": ["Our DFT code, r²SCAN single point with Bader charges (24 atoms, 90 k-points): 31 s on 16 vCPUs (Intel Xeon)."]}}